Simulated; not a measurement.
{"material": "5 layers of WS₂, stacked as AbA BcB AbA CaC AcA", "series": ["5 layers of WS₂: the stacking changes"], "method": "Plane-wave PAW DFT in VASP, with static nuclei and a dipole correction, for a free-standing stack. It's relaxed in r²SCAN+rVV10 at 380 eV and 12×12 k-points, and again in each of rev-vdW-DF2, optB86b-vdW and LDA, on that method's own lattice. The lattice is the lone layer's. HSE06-D3(BJ) gives single points on the r²SCAN+rVV10 structures, at 350 eV and 6×6 k-points. Levels are generalised Kohn–Sham ones, on the mesh and the lines of symmetry, or for HSE06 on its mesh and at the main method's edges and valleys. Spin–orbit coupling is left out unless it's named, and starts with spin were tried in r²SCAN+rVV10. Each layer's type of structure is assumed, and it may never have been made in that form. The stacking is chosen, and keeps its threefold symmetry. It needn't be the lowest. The FFT grids are set by hand, so that compared runs share them, and VASP warns wherever one is under its accurate size.", "definitions": "A stacking's letters are its planes' sites from the bottom, with capitals for the anions and a space between layers. Two layers are parallel if the sites run the same way from the first plane of each to its second. The binding energy is against the layers alone on the same lattice, per area of one interface, and a spacing is between the facing planes of atoms. The potential's step is the electrostatic potential in the vacuum above less that below, and so is positive where the dipole points up. An electron's vacuum level is that much higher below than above. The polarisation is the dipole per area, which is ε₀ times the step. The moved electrons are those that cross the middle of a gap as the layers are put together.", "known_errors": ["Against measurements, r²SCAN+rVV10's mean absolute error, as a share of their mean, is 16% for the steps of BN's and four dichalcogenides' parallel stacks of 2 to 6 layers (chiefly Wang et al., arXiv:2108.07659, and Cao et al., arXiv:2407.20303; 14 values, mostly too low; 18% in changes between like cases, with 13 of 16 the right way; mark met); 0.3% for hexagonal layers' lattice constants, against their bulk crystals' (11 values, mostly too high; 2.2% in changes between like cases, with 53 of 53 the right way; mark met); 1.6% for the distances between layers' middles, against their bulk crystals' (13 values, mostly too high; 3.4% in changes between like cases, with 67 of 67 the right way; mark met). The marks are our own, and were set beforehand.", "r²SCAN+rVV10's steps are 10% off measured ones in bilayers and 20% in thicker stacks, for BN and dichalcogenides. It puts MoS₂'s above those of WS₂, MoSe₂ and WSe₂, where the one study of all four puts it lowest.", "The LDA has no long-range dispersion. Its binding energies in an early sample of bilayers differ from r²SCAN+rVV10's by 34% (144 cases, mostly below, and 50% at worst).", "Band edges and gaps weren't checked against measurements. These methods' gaps, HSE06's included, are usually under a free layer's quasiparticle gap."], "layers": [{"layer": "WS₂", "structure": "trigonal prismatic (H)", "r²SCAN+rVV10": {"own_lattice_constant_A": 3.173, "strain_percent": 0.0, "size_of_its_own_step_V": 0.0}}], "each_layer_against_the_one_below": ["parallel", "parallel", "parallel", "antiparallel"], "lattice_constant_A": {"r²SCAN+rVV10": 3.173, "rev-vdW-DF2": 3.17, "optB86b-vdW": 3.168, "LDA": 3.131}, "binding_energy_meV_per_A2": {"r²SCAN+rVV10": 22.42, "LDA": 12.24}, "spacings_from_the_bottom_A": {"r²SCAN+rVV10": [3.128, 3.118, 3.119, 3.136], "rev-vdW-DF2": [3.051, 3.05, 3.05, 3.056], "optB86b-vdW": [3.067, 3.065, 3.066, 3.077], "LDA": [2.936, 2.94, 2.942, 2.949]}, "potential's_step_mV": {"r²SCAN+rVV10": 56.5, "rev-vdW-DF2": 61.3, "optB86b-vdW": 57.7, "LDA": 77.9, "HSE06-D3(BJ)": 50.8}, "methods_agree_on_its_sign": "yes", "polarisation_pC_per_m": {"r²SCAN+rVV10": 0.5, "rev-vdW-DF2": 0.543, "optB86b-vdW": 0.511, "LDA": 0.69, "HSE06-D3(BJ)": 0.45}, "rise_of_the_mean_potential_at_the_atoms_from_each_layer_to_the_next_mV": {"r²SCAN+rVV10": [-46.1, 55.1, 54.5, -7.2], "rev-vdW-DF2": [-51.5, 60.4, 60.5, -8.3], "rev-vdW-DF2 with spin–orbit coupling": [-50.7, 59.9, 59.9, -8.4], "optB86b-vdW": [-48.7, 56.8, 56.9, -7.4], "LDA": [-65.6, 77.6, 77.9, -12.2], "HSE06": [-41.3, 49.4, 49.0, -6.5]}, "electrons_moved_up_across_each_gap_1e12_per_cm2": {"r²SCAN+rVV10": [1.66, -1.72, -1.68, 0.1]}, "gap_eV": {"r²SCAN+rVV10": 1.222, "rev-vdW-DF2": 1.042, "rev-vdW-DF2 with spin–orbit coupling": 0.94, "optB86b-vdW": 1.077, "LDA": 0.904, "HSE06": 1.664}, "valence_and_conduction_edges_against_the_vacuum_above_eV": {"r²SCAN+rVV10": [-5.257, -4.035], "rev-vdW-DF2": [-5.286, -4.244], "rev-vdW-DF2 with spin–orbit coupling": [-5.281, -4.341], "optB86b-vdW": [-5.261, -4.184], "LDA": [-5.181, -4.277], "HSE06": [-5.467, -3.803]}, "their_places": {"r²SCAN+rVV10": ["Γ, with 10%, 40%, 36%, 13% and 2% on the layers from the bottom", "0.53 of the way from Γ to K, with 2%, 8%, 23%, 43% and 24% on the layers from the bottom"], "rev-vdW-DF2 with spin–orbit coupling": ["Γ, with 10%, 42%, 35%, 11% and 1% on the layers from the bottom", "0.53 of the way from Γ to K, with 4%, 11%, 29%, 46% and 10% on the layers from the bottom"], "HSE06": ["Γ, with 9%, 38%, 36%, 14% and 2% on the layers from the bottom", "K, with 0%, 0%, 0%, 100% and 0% on the layers from the bottom"]}, "r²SCAN+rVV10_structure": {"cell_A": [[2.7482, -1.5867, 0.0], [2.7482, 1.5867, 0.0], [0.0, 0.0, 43.0]], "fractional_positions": {"S": "0.0000 0.0000 0.1727; 0.0000 0.0000 0.2455; 0.3333 0.3333 0.3183; 0.3333 0.3333 0.3911; 0.0000 0.0000 0.4636; 0.0000 0.0000 0.5363; 0.6667 0.6667 0.6089; 0.6667 0.6667 0.6817; 0.0000 0.0000 0.7546; 0.0000 0.0000 0.8274", "W": "0.3333 0.3333 0.2091; 0.6667 0.6667 0.3547; 0.3333 0.3333 0.5000; 0.0000 0.0000 0.6453; 0.6667 0.6667 0.7910"}}, "run_times": ["r²SCAN+rVV10 relaxation in VASP, 3 runs (3 atoms): 62 to 98 s each on 8 vCPUs (AMD EPYC).", "r²SCAN+rVV10 relaxation in VASP (15 atoms): 902 s on 16 vCPUs (AMD EPYC).", "r²SCAN+rVV10 single point and bands in VASP (15 atoms): 289 s on 32 vCPUs (AMD EPYC).", "rev-vdW-DF2 relaxation in VASP, 3 runs (3 to 15 atoms): 80 to 502 s each on 8 vCPUs (AMD EPYC).", "rev-vdW-DF2 single point and bands in VASP (15 atoms): 255 s on 16 vCPUs (AMD EPYC).", "rev-vdW-DF2 single point and bands with spin–orbit coupling in VASP (15 atoms): 945 s on 32 vCPUs (AMD EPYC).", "optB86b-vdW relaxation in VASP, 3 runs (3 to 15 atoms): 68 to 1,521 s each on 8 vCPUs (AMD EPYC).", "optB86b-vdW single point and bands in VASP (15 atoms): 191 s on 16 vCPUs (AMD EPYC).", "LDA relaxation in VASP, 3 runs (3 to 15 atoms): 35 to 1,176 s each on 8 vCPUs (AMD EPYC).", "LDA single point and bands in VASP (15 atoms): 163 s on 16 vCPUs (AMD EPYC).", "r²SCAN+rVV10 single points with spin in VASP (15 atoms): 1,185 s on 16 vCPUs (AMD EPYC).", "r²SCAN+rVV10 single points of the layers, together and alone, in VASP (15 atoms): 565 s on 16 vCPUs (Intel Xeon).", "HSE06-D3(BJ) single point in VASP (15 atoms): 1,220 s on 32 vCPUs (AMD EPYC)."]}